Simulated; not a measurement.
{"formula": "NaBO2", "space_group": "R-3c", "property": "elastic stiffness", "method": {"name": "r²SCAN, from the stresses under strains of about 1% with the atoms relaxed, at 0 K", "program": "dft", "known_error": "In our tests of r²SCAN on semiconductors and insulators without moments, the bulk modulus was typically 6% from the measured one (167 crystals), and the shear modulus 4%, mostly too high (57)."}, "notes": ["The constants are the independent ones, in Voigt's notation, with x along a and y in the plane of a and b.", "The first three moduli are a polycrystal's, as Hill's means of Reuss's and Voigt's bounds, and they give the sound speeds and the Debye temperature. The hydrostatic bulk modulus is a single crystal's, in the limit of zero pressure. The minimum conductivity is Cahill's estimate of what vibrations alone would carry in the same solid fully disordered, at high temperature, and isn't the crystal's.", "An elastically stable crystal can still have unstable vibrations.", "The remaining notes are on the crystal's structure and ground state.", "The gap in r²SCAN is typically 20 to 30% too narrow, by our tests."], "structure": {"cell": {"a": 11.861, "c": 6.346}, "sites": [["Na", "18e", 0.4376, 0, 0.25], ["B", "18e", 0.1213, 0, 0.25], ["O", "18e", 0.2315, 0, 0.25], ["O", "18e", 0.8834, 0, 0.25]], "relaxed_in": "r²SCAN", "starting_structure": "a calculated one from the Materials Project"}, "values": {"bulk_modulus_GPa": 53.7, "shear_modulus_GPa": 22.8, "young_modulus_GPa": 59.9, "poisson_ratio": 0.31, "elastically_stable": true, "elastic_constants_GPa": {"C11": 116, "C12": 50.6, "C13": 33.6, "C33": 56.2, "C44": 16.0, "C14": -1.8}, "density_g_per_cm3": 2.54, "hydrostatic_bulk_modulus_GPa": 49.2, "bulk_modulus_bounds_GPa": [49.2, 58.2], "shear_modulus_bounds_GPa": [21.2, 24.3], "universal_anisotropy_index": 0.92, "bulk_over_shear_modulus": 2.36, "young_moduli_along_x_y_z_GPa": [86.1, 86.1, 42.7], "linear_compressibilities_along_x_y_z_per_TPa": [3.18, 3.18, 14.0], "longitudinal_sound_speed_km_per_s": 5.75, "transverse_sound_speed_km_per_s": 2.99, "mean_sound_speed_km_per_s": 3.35, "debye_temperature_K": 452, "minimum_lattice_thermal_conductivity_W_per_m_K": 1.3}, "measured": ["Measured: density 2.464 g/cm³ (hexagonal).", "Measured: density 2.46 g/cm³ (298 K)."], "ground_state": {"method": "r²SCAN", "program": "dft", "energy_above_hull_meV_per_atom": 0, "magnetic_order": "none"}, "run_times": {"this_property": ["r²SCAN relaxation in a fixed cell for the elastic constants, 4 runs (24 atoms, 80 k-points): from 4 s (1 step) to 31 s (5 steps) on 16 vCPUs (AMD EPYC), summing to 63 s.", "r²SCAN relaxation in a fixed cell for the elastic constants (24 atoms, 80 k-points, 6 steps): 3 s on one H100 GPU.", "Together these used 17 vCPU-minutes and 3 s of an H100."]}}